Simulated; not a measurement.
{"formula": "Mg2Rh5SiB2", "space_group": "P4/mbm", "property": "plasma frequency and Fermi velocity", "method": {"name": "r²SCAN", "program": "The DFT code and BoltzTraP2 26.3.1", "known_error": "In our tests on 28 metals, its plasma frequencies missed the measured ones by 13% in the median and were mostly too high, most of all in the magnets Fe and FeSn, at 1.7 and 2.6 times the measured."}, "notes": ["BoltzTraP2 interpolated the bands from 1444 irreducible k-points. The sums over the Fermi surface are at 300 K, without spin–orbit coupling. The plasma frequency is Drude's, unscreened. All electrons are taken to have one mean free path λ, which isn't calculated. Correlations that make electrons heavier are left out."], "values": {"plasma_frequency_eV": 2.94, "rms_fermi_velocity_1e5_m_per_s": 4.86, "resistivity_times_mean_free_path_1e-16_ohm_m2": 29.9, "lowest_plasma_frequency_eV": 2.6, "highest_plasma_frequency_eV": 3.52, "resistivity_times_mean_free_path_along_best_axis_1e-16_ohm_m2": 21.8, "resistivity_times_mean_free_path_along_worst_axis_1e-16_ohm_m2": 36.7}, "structure": {"cell": {"a": 9.26, "c": 2.883}, "sites": [["Mg", "4g", 0.1746, 0.6746, 0], ["Rh", "2c", 0, 0.5, 0.5], ["Rh", "8j", 0.072, 0.2093, 0.5], ["Si", "2a", 0, 0, 0], ["B", "4g", 0.3742, 0.8742, 0]], "relaxed_in": "r²SCAN", "starting_structure": "a calculated one from the Open Quantum Materials Database"}, "ground_state": {"method": "r²SCAN", "program": "dft", "energy_above_hull_meV_per_atom": 0, "magnetic_order": "none"}, "notes_on_the_results": {"notes": ["The plasma frequency is 2.60 eV in the ab plane and 3.52 along c, with a root mean square of 2.94. On their own k-mesh, these sums have 0.17 states per eV and atom at the Fermi level.", "The resistivity times λ is 36.7 × 10⁻¹⁶ Ω m² in the ab plane and 21.8 along c, with a harmonic mean of 29.9."]}, "run_times": {"this_property": ["r²SCAN single point with band energies, 10 runs (20 atoms, 162 k-points): from 12 s (bands at 45 k-points) to 42 s (bands at 722 k-points) on 16 vCPUs (AMD EPYC), summing to 4.8 min.", "BoltzTraP2, band interpolation and Boltzmann transport, 5 runs (20 atoms): from 3 s (9 bands, 45 irreducible k-points) to 15 s (10 bands, 1,444 irreducible k-points) on 4 vCPUs (Intel Xeon), summing to 33 s.", "Together these used 80 vCPU-minutes."]}}